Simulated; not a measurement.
{"formula": "La4Sb2Te", "space_group": "I-42d", "property": "relaxed structure and formation energy", "method": {"name": "r²SCAN+rVV10", "program": "dft"}, "notes": ["A learned potential took the relaxation's first steps, and DFT finished it. No distortion of lower symmetry was looked for, except any that an order of spins or orbitals brings, so the crystal may be unstable against one.", "The values with spin–orbit coupling rest on a further run, with no atom moved. All the others leave it out.", "The hull is built from a list of measured and predicted phases of these elements, in the same method. Most of those were relaxed by a learned potential and then loosely by DFT, which in a few left the potential's cell as it was.", "The states at the Fermi level are averaged over about 0.1 eV.", "The formation energy is relative to double hcp La, rhombohedral Sb and trigonal Te.", "Our list of phases has no other structure of this formula, so none was compared."], "structure": {"cell": {"a": 9.628, "c": 9.681}, "sites": [["La", "16e", 0.073, 0.1793, 0.3057], ["Sb", "8d", 0.3754, 0.25, 0.125], ["Te", "4a", 0, 0, 0]], "relaxed_in": "r²SCAN+rVV10", "before_relaxation": {"source": "a calculated one from the Alexandria database", "space_group": "I-42d", "cell": {"a": 9.662, "c": 9.702}, "sites": [["La", "16e", 0.0728, 0.1791, 0.3058], ["Sb", "8d", 0.3749, 0.25, 0.125], ["Te", "4a", 0, 0, 0]]}}, "values": {"formation_energy_eV_per_atom": -1.417, "energy_above_hull_meV_per_atom": 36, "cohesive_energy_eV_per_atom": 4.99, "band_gap_eV": 0.0, "states_at_fermi_level_per_eV_per_atom": 0.97, "unenhanced_sommerfeld_coefficient_mJ_per_K2_per_mol_of_atoms": 2.29, "density_g_per_cm3": 6.86, "volume_Å3_per_atom": 32.05, "magnetic_order": "none", "formation_energy_with_spin_orbit_eV_per_atom": -1.417, "band_gap_with_spin_orbit_eV": 0.0, "states_at_fermi_level_with_spin_orbit_per_eV_per_atom": 0.97, "dimensions_of_bonding": 3, "is_polar": false, "nearest_neighbours_Å": {"La–Sb": 3.2, "La–Te": 3.21}, "neighbours": {"La": "4 Sb at 3.20 to 3.46 Å, 2 Te at 3.21 and 3.50 Å and 3 La (1 at 3.66, 1 at 3.73 and 1 at 3.75 Å)", "Sb": "8 La at 3.20 to 3.46 Å", "Te": "8 La (4 at 3.21 and 4 at 3.50 Å)"}, "lowest_mixture_of_other_formulas": [{"formula": "La2SbTe", "space_group": "R-3m", "share_of_atoms": 0.571, "formation_energy_eV_per_atom": -1.725, "structure_is_by_analogy": true}, {"formula": "La2Sb", "space_group": "I4/mmm", "share_of_atoms": 0.429, "formation_energy_eV_per_atom": -1.091, "structure_is_from": "the Materials Project"}], "energy_above_that_mixture_meV_per_atom": 36}, "notes_on_the_results": {"notes": ["The relaxed crystal is itself among the listed phases, one from Alexandria.", "No lower state came from starting with parallel or opposed spins."], "on_the_method": {"known_error": "On compounds with a large volume per atom in our tests, it missed measured formation enthalpies by 0.06 eV per atom and volumes by 1.7% on average. Its competing phases and elements may have used any of our builds. Put on one zero, their energies agreed within 0.13 meV per atom in nine of ten, but about one magnetic run in fifty ended in another state."}}, "run_times": {"relaxation_and_ground_state": ["The learned potential PET-MAD, first guess at the structure, which DFT may not use (14 atoms): 14 s on 4 vCPUs (AMD EPYC).", "r²SCAN+rVV10 single point, 16 runs (14 atoms): from 15 s (72 k-points, light settings) to 2.4 min (72 k-points, spin-polarised, light settings) on 4 vCPUs, summing to 17 min.", "r²SCAN+rVV10 relaxation (14 atoms, 5×5×5 k-mesh, 5 steps): 39 s on 4 vCPUs (AMD EPYC).", "r²SCAN+rVV10 single point with band energies (14 atoms, 5×5×5 k-mesh, bands at 59 k-points): 66 s on 4 vCPUs (AMD EPYC 9R45).", "r²SCAN+rVV10 single point with density of states (14 atoms, 45 k-points, 360-point k-mesh for the density of states): 58 s on 4 vCPUs (Intel Xeon 6975P-C).", "r²SCAN+rVV10+SOC single point with density of states (14 atoms, 45 k-points, 360-point k-mesh for the density of states): 6 s on one H100 GPU.", "Together these used 81 vCPU-minutes and 6 s of an H100."]}}